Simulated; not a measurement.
{"formula": "CrB2", "space_group": "P6/mmm", "property": "phonon spectrum", "method": {"name": "harmonic phonons by finite displacements in r²SCAN", "program": "The DFT code for the forces and phonopy 4.13 for the interpolation, with our own scripts for the force constants and sums", "known_error": "In our tests on crystals that r²SCAN makes magnetic metals, the highest optical frequency at Γ, without any longitudinal shift, was typically 4% from the measured one and at worst 19% (12 crystals), but it gave a stable ferromagnet (hcp Co) a large imaginary mode in two programs."}, "notes": ["The force constants are from frozen waves at 12 distinct wavevectors, on a superlattice that is at least 8 Å across.", "Its magnetic state has less symmetry than its space group, as has any distortion that comes with it, which can split modes, and where it makes two kinds of one named point, the softer is listed.", "The electrons are smeared by 0.15 eV, which weakens any anomaly that comes from the Fermi surface.", "On a superlattice under 10 Å across the displacements may be off by 5% or more, since it has few of the long waves on which they rest.", "The sums over the modes are given whether or not the crystal survives to each temperature, and leave out anharmonicity, thermal expansion, the electrons' part and the spins' part.", "The k-points can move a metal's low modes far: in our tests a denser mesh raised one by half in one metal, and made a large imaginary one real in another.", "An instability that the Fermi surface causes between the calculated wavevectors could be missed, as could a weak one to a uniform strain.", "The Debye temperature is that of a Debye spectrum with the same mean frequency, and can lie far from the usual one, which rests on the sound waves.", "The dispersion's lines are in the reciprocal axes of the conventional cell, and run from Γ up to the wave that doubles the primitive cell. A point with * is interpolated, which is least sure for the lowest branches, and can make a real mode imaginary. On a superlattice under 10 Å across, a low mode with * can be off by half or more, as one was in our test of HfVGe. The moments make some equivalent directions unlike. Each line is only one of those, and its indices don't say which.", "The remaining notes are on the crystal's structure and ground state.", "A non-collinear magnetic order, of which none was calculated, may be lower.", "r²SCAN can give a metal moments that are too large, or that the real one lacks, and can choose the wrong order."], "caution": "The crystal's structure or ground state is in some doubt; see the notes after the results.", "values": {"has_imaginary_modes": false, "highest_frequency_cm-1": 949, "optical_frequencies_at_gamma_cm-1": [419, 430, 441, 522, 898, 921], "frequencies_at_zone_boundary_cm-1": {"A": [188, 203, 318, 363, 376, 492, 533, 892, 932], "L": [205, 239, 316, 474, 504, 528, 778, 848, 928], "M": [211, 231, 274, 464, 481, 485, 790, 855, 936]}, "dispersion_cm-1": {"(ζ, 0, 0)": {"ζ = 0": [0, 0, 0, 419, 430, 441, 522, 898, 921], "ζ = 1/8*": [79, 116, 161, 428, 443, 471, 521, 907, 928], "ζ = 1/4*": [146, 197, 241, 450, 450, 514, 587, 917, 938], "ζ = 3/8*": [193, 229, 265, 458, 475, 495, 713, 897, 937], "ζ = 1/2": [211, 231, 274, 464, 481, 485, 790, 855, 936]}, "(ζ, ζ, 0)": {"ζ = 0": [0, 0, 0, 419, 430, 441, 522, 898, 921], "ζ = 1/6*": [173, 215, 239, 451, 482, 509, 601, 914, 944], "ζ = 1/4*": [216, 238, 255, 463, 493, 560, 719, 873, 944], "ζ = 1/3*": [219, 235, 273, 472, 476, 607, 790, 804, 949], "ζ = 1/2": [211, 231, 274, 464, 481, 485, 790, 855, 936]}, "(0, 0, ζ)": {"ζ = 0": [0, 0, 0, 419, 430, 441, 522, 898, 921], "ζ = 1/8*": [64, 69, 118, 412, 424, 449, 523, 897, 923], "ζ = 1/4*": [122, 133, 220, 395, 408, 469, 527, 895, 927], "ζ = 3/8*": [169, 182, 292, 374, 387, 486, 531, 893, 930], "ζ = 1/2": [188, 203, 318, 363, 376, 492, 533, 892, 932]}}, "density_of_states": {"bin_width_cm-1": 50, "percent_of_modes": [0, 0, 1, 3, 19, 7, 2, 0, 3, 16, 14, 3, 1, 2, 2, 3, 2, 5, 15]}, "mean_frequency_cm-1": 517, "mean_frequency_by_element_cm-1": {"Cr": 246, "B": 653}, "debye_temperature_of_the_mean_frequency_K": 993, "widest_gap_cm-1": 45, "branch_groups": [{"branches": 3, "range_cm-1": [0, 318], "kinetic_energy_percent": {"Cr": 95}}, {"branches": 6, "range_cm-1": [363, 949], "kinetic_energy_percent": {"B": 98}}], "zero_point_energy_meV_per_atom": 96.2, "vibrational_free_energy_meV_per_atom": {"50 K": 96, "100 K": 96, "200 K": 92, "298 K": 83, "600 K": 24, "1000 K": -105}, "vibrational_entropy_J_per_K_mol_atoms": {"50 K": 0.2, "100 K": 1.6, "200 K": 6.5, "298 K": 11.7, "600 K": 24.9, "1000 K": 36.5}, "isochoric_heat_capacity_J_per_K_mol_atoms": {"50 K": 0.6, "100 K": 4.0, "200 K": 10.7, "298 K": 15.4, "600 K": 21.5, "1000 K": 23.6}, "isochoric_specific_heat_at_298_K_J_per_g_K": 0.628, "mean_on_site_force_constant_N_per_m": {"Cr": 199, "B": 298}, "rms_displacement_along_one_axis_at_298_K_Å": {"Cr": 0.055, "B": 0.059}, "rms_displacement_along_one_axis_at_0_K_Å": {"Cr": 0.038, "B": 0.052}, "rms_displacement_by_axis_at_298_K_Å": {"Cr": {"c": 0.054, "perpendicular to c": 0.056}, "B": {"c": 0.068, "perpendicular to c": 0.055}}}, "measured": ["Measured: Debye temperature 726 K.", "Measured: Debye temperature 690 K (calorimetric, corrected for antiferromagnetic magnon contribution, low-temperature heat capacity).", "Measured: heat capacity 52.5 J/(mol K).", "Measured: heat capacity 50.7 J/(mol K) (hexagonal).", "Measured: heat capacity 12.24 cal/(mol K) (293 K).", "Measured: standard entropy 9.32 cal/(mol K) (298 K).", "Measured: standard entropy 32.9 J/(mol K) (hexagonal, 298 K)."], "structure": {"cell": {"a": 2.964, "c": 3.082}, "sites": [["Cr", "1a", 0, 0, 0], ["B", "2d", "1/3", "2/3", 0.5]], "relaxed_in": "r²SCAN", "starting_structure": "a measured one from the Crystallography Open Database"}, "ground_state": {"method": "r²SCAN", "program": "dft", "energy_above_hull_meV_per_atom": 0, "magnetic_order": "antiferromagnetic"}, "notes_on_the_results": {"notes": ["The zone's boundary is listed only where a wave doubles the cell. The softest mode there has 100% of its kinetic energy on Cr, and moves the atoms mostly perpendicular to c. Cr moves furthest.", "The forces are those of its calculated antiferromagnetic order at 0 K.", "The remaining notes are on the crystal's structure and ground state.", "In its magnetic order, a distortion strains the crystal by up to 0.5%, which is averaged out in the structure that is given."]}, "run_times": {"this_property": ["r²SCAN single point, 36 runs (spin-polarised): from 7 s (6 atoms, 2,880 k-points) to 4.0 min (24 atoms, 720 k-points) on 16 vCPUs, summing to 62 min.", "phonopy, phonon spectrum and thermal properties from given force constants (3 atoms): 2 s on 4 vCPUs (AMD EPYC).", "phonopy, phonon density of states from given force constants (3 atoms): 2 s on 4 vCPUs (AMD EPYC).", "phonopy, phonon dispersion from given force constants (3 atoms): 1 s on 4 vCPUs (AMD EPYC).", "Together these used 17 vCPU-hours."]}}